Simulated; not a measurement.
{"formula": "SrNbRuAs2", "space_group": "I-4m2", "property": "electric field gradients and quadrupole couplings", "method": {"name": "r²SCAN", "program": "dft", "known_error": "In our tests on 74 crystals, 83 quadrupole couplings of various elements lay typically 10% from the measured ones, and within 25% four times in five, though small ones can be far off."}, "notes": ["The gradients are for atoms at rest. Vzz is the tensor's principal value of largest size. A coupling is the size of eQVzz/h, for the isotope's tabulated quadrupole moment Q (Stone, IAEA, INDC(NDS)-0833, 2021)."], "caution": "Some of these results are doubtful; see the notes after them.", "values": {"sites": {"Sr": {"Vzz_1e21_V_per_m2": -3.61, "asymmetry": 0.0, "isotope": "87Sr", "quadrupole_coupling_size_MHz": 26.6, "highest_NQR_line_MHz": 4.43}, "Nb": {"Vzz_1e21_V_per_m2": 8.28, "asymmetry": 0.0, "isotope": "93Nb", "quadrupole_coupling_size_MHz": 64.1, "highest_NQR_line_MHz": 10.7}, "Ru": {"Vzz_1e21_V_per_m2": 8.8, "asymmetry": 0.0, "isotope": "101Ru", "quadrupole_coupling_size_MHz": 97.9, "highest_NQR_line_MHz": 29.4}, "As": {"Vzz_1e21_V_per_m2": 8.63, "asymmetry": 0.4, "Vzz_axis": "at right angles to c", "isotope": "75As", "quadrupole_coupling_size_MHz": 64.9, "highest_NQR_line_MHz": 33.3}}}, "structure": {"cell": {"a": 3.981, "c": 13.396}, "sites": [["Sr", "2a", 0, 0, 0], ["Nb", "2c", 0, 0.5, 0.25], ["Ru", "2d", 0, 0.5, 0.75], ["As", "4e", 0, 0, 0.3705]], "relaxed_in": "r²SCAN", "starting_structure": "a calculated one from the Alexandria database"}, "ground_state": {"method": "r²SCAN", "program": "dft", "energy_above_hull_meV_per_atom": 108, "magnetic_order": "none"}, "notes_on_the_results": {"notes": ["By Löwdin's projections, As's p orbital along the axis of Vzz holds 1.19 electrons, and the two across it 1.27 each on average. These counts move charge from anions to cations, so they compare only between sites with like neighbours, and to about 0.03 electron. In our tests an imbalance of under 0.2 electron followed the gradient poorly.", "At Sr, Nb and Ru, a coarser mesh of k-points may change the gradient by up to a quarter, or by 0.04 × 10²¹ V/m² where it is small."]}, "run_times": {"this_property": ["r²SCAN single point with electric field gradients, 2 runs (5 atoms): 23 s (1,728 k-points) and 46 s (3,888 k-points) on 4 vCPUs (Intel Xeon).", "r²SCAN single point (5 atoms, 972 k-points): 24 s on 4 vCPUs (Intel Xeon).", "Together these used 6.2 vCPU-minutes."]}}